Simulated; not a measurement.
{"formula": "BaYCuCoO5", "space_group": "P4mm", "property": "magnetic ground state among collinear orders", "method": {"name": "r²SCAN+U (U = 3 eV on Cu and 2.3 eV on Co)", "program": "dft", "known_error": "On oxides and halides with a U in our tests, it told rightly whether a magnet has a net moment or is an antiferromagnet in 158 of 184, missed measured ordered moments by 0.3 μB on average, and gave an order to 10 of 11 that really have none. Its competing phases and elements may have used one too. Put on one zero, their energies agreed within 0.13 meV per atom in nine of ten, but about one magnetic run in fifty ended in another state."}, "notes": ["The moments are spins alone, and a site's is that within a sphere whose radius is about 0.4 of its atom's shortest bond.", "A label such as O1 counts that element's sites, in the structure's order.", "In our tests on ten oxides and oxychlorides of divalent Cu, the gap in r²SCAN with a U missed measured ones by 0.4 eV on average, and was from 1.0 too narrow to 0.4 too wide.", "Where Cu is beyond divalent, the gap and the moments can be false: r²SCAN with a U gave both to LaCuO₃, whose films are paramagnetic metals (Wang et al., arXiv:2504.07369, 2025)."], "caution": "Some of these results are doubtful; see the notes after them.", "structure": {"cell": {"a": 3.869, "c": 7.636}, "sites": [["Ba", "1a", 0, 0, 0], ["Y", "1a", 0, 0, 0.4768], ["Cu", "1b", 0.5, 0.5, 0.2621], ["Co", "1b", 0.5, 0.5, 0.7216], ["O", "1b", 0.5, 0.5, 0.9545], ["O", "2c", 0.5, 0, 0.2834], ["O", "2c", 0.5, 0, 0.653]], "relaxed_in": "r²SCAN+U (U = 3 eV on Cu and 2.3 eV on Co)", "starting_structure": "a calculated one from the Alexandria database"}, "values": {"magnetic_order": "antiferromagnetic", "kind_of_order_is_decided_in_this_method": true, "net_moment_μB_per_formula_unit": 0.0, "site_moments_μB": {"Cu": [0.59, -0.59], "Co": [2.72, -2.72], "O1": [0.31, -0.31]}, "list_of_orders": [{"order": "the ground state's order (spins opposed in all of the Co–Cu pairs at 3.53 Å, all of the Cu–Cu pairs at 3.88 Å, all of the Co–Co pairs at 3.88 Å and none of the Co–Cu pairs at 4.12 Å)", "energy_meV_per_magnetic_atom": -198}, {"order": "spins opposed in none of the Co–Cu pairs at 3.53 Å, all of the Cu–Cu pairs at 3.88 Å, all of the Co–Co pairs at 3.88 Å and none of the Co–Cu pairs at 4.12 Å", "energy_meV_per_magnetic_atom": -194}, {"order": "spins opposed in none of the Co–Cu pairs at 3.53 Å, all of the Cu–Cu pairs at 3.88 Å, all of the Co–Co pairs at 3.88 Å and all of the Co–Cu pairs at 4.12 Å", "energy_meV_per_magnetic_atom": -188}, {"order": "parallel spins", "energy_meV_per_magnetic_atom": 0}, {"order": "Co opposed to Cu (spins opposed in all of the Co–Cu pairs at 3.53 Å, none of the Cu–Cu pairs at 3.88 Å, none of the Co–Co pairs at 3.88 Å and all of the Co–Cu pairs at 4.12 Å) (0.3 μB on Cu)", "energy_meV_per_magnetic_atom": 1.4}]}, "ground_state": {"method": "r²SCAN+U", "program": "dft", "energy_above_hull_meV_per_atom": 0}, "notes_on_the_results": {"notes": ["By their coarse meshes of k-points, the list's energies can be several meV off.", "Spins are opposed in all of the Co–Cu pairs at 3.51 Å and in all of the Co–Co pairs at 3.87 Å. The spins form (111) layers 1.2 to 1.4 Å apart, two up and two down. The pairs that O bridges at over 140° are Co–O–Co at 3.87 Å (150°), all opposed; Cu–O–Cu at 3.87 Å (170°), all opposed; and Co–O–Cu at 4.13 Å (180°), all parallel.", "This is the lowest state found from 15 collinear starts. The list's distances and energies, per Cu or Co atom, are from rougher runs with fewer k-points, on the structure relaxed from parallel spins. With the two compared states relaxed and with the full k-points, this state lies 195 meV per Cu or Co atom below parallel spins. The list leaves out further states, from −188 up. In the list, the states at 0 and +1.4 are metals.", "The electrons with a U may settle in several states, and this is the lowest that a search found in this cell."]}}